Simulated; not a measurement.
{"formula": "Zr5TiZn6", "space_group": "Cmmm", "property": "relaxed structure and formation energy", "method": {"name": "r²SCAN", "program": "dft", "known_error": "On alloys and other crystals with few anions or none in our tests, it missed measured formation enthalpies by 0.05 eV per atom and volumes by 1.5% on average. Its competing phases and elements may have used any of our builds. Put on one zero, their energies agreed within 0.13 meV per atom in nine of ten, but about one magnetic run in fifty ended in another state."}, "notes": ["A learned potential took the relaxation's first steps, and DFT finished it. No distortion of lower symmetry was looked for, except any that an order of spins or orbitals brings, so the crystal may be unstable against one.", "The hull is built from a list of measured and predicted phases of these elements, in the same method. Most of those were relaxed by a learned potential and then loosely by DFT, which in a few left the potential's cell as it was.", "In our tests the cohesive energies of 22 transition metals missed by 0.4 eV per atom on average, and a compound carries its elements' errors in proportion.", "The states at the Fermi level are averaged over about 0.1 eV.", "A label such as Zr1 counts that element's sites, in the structure's order.", "The formation energy is relative to ω-Zr (lower in r²SCAN than its usual form), ω-Ti (lower in r²SCAN than its usual form) and hcp Zn.", "Our list of phases has no other structure of this formula, so none was compared."], "caution": "Some of these results are doubtful; see the notes after them.", "structure": {"cell": {"a": 4.653, "b": 13.961, "c": 6.592}, "sites": [["Zr", "2a", 0, 0, 0], ["Zr", "4i", 0, 0.3306, 0], ["Zr", "4j", 0, 0.3346, 0.5], ["Ti", "2d", 0, 0, 0.5], ["Zn", "4l", 0, 0.5, 0.2571], ["Zn", "8n", 0, 0.1619, 0.2588]], "relaxed_in": "r²SCAN", "before_relaxation": {"source": "a calculated one from the Alexandria database", "space_group": "Cmmm", "cell": {"a": 4.687, "b": 14.057, "c": 6.617}, "sites": [["Zr", "2a", 0, 0, 0], ["Zr", "4i", 0, 0.3304, 0], ["Zr", "4j", 0, 0.3341, 0.5], ["Ti", "2d", 0, 0, 0.5], ["Zn", "4l", 0, 0.5, 0.2568], ["Zn", "8n", 0, 0.1617, 0.2582]]}}, "values": {"formation_energy_eV_per_atom": -0.297, "energy_above_hull_meV_per_atom": 15, "cohesive_energy_eV_per_atom": 3.79, "band_gap_eV": 0.0, "states_at_fermi_level_per_eV_per_atom": 0.18, "unenhanced_sommerfeld_coefficient_mJ_per_K2_per_mol_of_atoms": 0.43, "density_g_per_cm3": 6.95, "volume_Å3_per_atom": 17.84, "magnetic_order": "antiferromagnetic", "kind_of_order_is_decided_in_this_method": false, "net_moment_μB_per_formula_unit": 0.0, "dimensions_of_bonding": 3, "is_polar": false, "nearest_neighbours_Å": {"Ti–Zn": 2.76, "Zr–Zn": 2.81}, "neighbours": {"Zr1": "8 Zn (4 at 2.83 and 4 at 2.88 Å), 2 Ti at 3.30 Å and 4 Zr at 3.32 Å", "Zr2": "8 Zn (4 at 2.89 and 4 at 2.91 Å) and 6 Zr (2 at 3.24, 2 at 3.30 and 2 at 3.32 Å)", "Zr3": "8 Zn (2 at 2.81, 4 at 2.82 and 2 at 2.89 Å), 2 Ti at 3.28 Å and 4 Zr (2 at 3.30 and 2 at 3.31 Å)", "Ti": "8 Zn (4 at 2.76 and 4 at 2.82 Å) and 6 Zr (4 at 3.28 and 2 at 3.30 Å)", "Zn1": "6 Zr (2 at 2.81, 2 at 2.88 and 2 at 2.91 Å), 2 Ti at 2.82 Å and 5 Zn (1 at 3.20 and 4 at 3.24 Å)", "Zn2": "1 Ti at 2.76 Å, 7 Zr at 2.82 to 2.91 Å and 3 Zn (1 at 3.18 and 2 at 3.24 Å)"}, "lowest_mixture_of_other_formulas": [{"formula": "ZrZn", "space_group": "Pm-3m", "share_of_atoms": 0.833, "formation_energy_eV_per_atom": -0.322, "structure_is_from": "the Materials Project"}, {"formula": "TiZn", "space_group": "P4/mmm", "share_of_atoms": 0.167, "formation_energy_eV_per_atom": -0.263, "structure_is_by_analogy": true}], "energy_above_that_mixture_meV_per_atom": 15}, "notes_on_the_results": {"notes": ["The relaxed crystal is itself among the listed phases, one from Alexandria.", "The magnetic order is undecided, since the lowest states are too close to rank with confidence. Only some starts reach its moments, and DFT often gives such a metal moments that the real one lacks, so this one's may not be real."]}, "run_times": {"relaxation_and_ground_state": ["The learned potential PET-MAD, first guess at the structure, which DFT may not use (12 atoms): 26 s on 4 vCPUs (AMD EPYC).", "r²SCAN single point, 8 runs (12 atoms): from 10 s (144 k-points, light settings) to 30 s (144 k-points, spin-polarised, light settings) on 4 vCPUs (AMD EPYC), summing to 2.5 min.", "r²SCAN single point, 8 runs: from 11 s (12 atoms, 480 k-points) to 91 s (24 atoms, 240 k-points, spin-polarised) on 16 vCPUs (AMD EPYC), summing to 3.9 min.", "r²SCAN relaxation, 2 runs (12 atoms, 200 k-points): 8 s (2 steps) and 13 s (4 steps) on 16 vCPUs (AMD EPYC).", "r²SCAN single point with band energies (24 atoms, 240 k-points, bands at 186 k-points, spin-polarised): 2.5 min on 16 vCPUs (AMD EPYC).", "Together these used 2.0 vCPU-hours."]}}